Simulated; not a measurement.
{"series": "A free film of monoclinic (P2₁/c) ZrO2 with (-101) faces, 8 layers of cations thick, bare", "what_changes": "the strain", "about": "These values are gathered from the members' own records, and the series may have further members that aren't given here. A pair of members is compared in the methods that have both. The methods disagree on it if two put it in opposite orders, each by more than any stated margin, and it's otherwise too close to tell if one is within that margin. Signs are counted likewise. A percentage is null where the mean size is within the margin. Agreement between methods doesn't show that they're right.", "quantities": [{"quantity": "the mean surface energy of its two faces, in J/m²", "methods_and_checks": ["Single points, in VASP unless another code is named, on r²SCAN+rVV10 structures that the learned potential PET-MAD searched, at 0 K with static nuclei. One-shot HSE06 is HSE06's energy and levels on r²SCAN+rVV10's orbitals, without self-consistency. r²SCAN+rVV10's bare surface energies, as means over Wulff shapes, against 17 measured on oxides, nearly all by calorimetry on powders: 28% off on average (our mark is 25%), and 7 are too large in size; the changes between them are 79% off (mark 50%), and 37 of 49 go the right way. This missed our marks. The measurements disagree too: monoclinic ZrO2 has 3.45 J/m² by its heat of solution (Radha et al., 2009), and 1.93 by that of adsorbing water (Drazin and Castro, 2015). r²SCAN+rVV10's shifts of the outer atoms, against 18 from diffraction on TiO2, Al2O3, MgO and ZnO: 64% off on average (our mark is 40%), and 12 are too large in size; 16 of 18 have the right sign. This missed our marks. A search with twice the effort, from another seed, found a lower form, by over 0.02 J/m², in 0 of 40 bare films that keep their phase. The largest gain was 0.00 J/m², or 0% of their mean surface energy. The records give the forms so found, but a film with no such start may have missed as much."], "members": [{"member": "at -3% biaxial strain", "r²SCAN+rVV10": 1.63, "r²SCAN": 1.4, "PBEsol": 1.331, "LDA": 1.58, "one-shot HSE06": 1.292, "HSE06": 1.291}, {"member": "at -1.5% biaxial strain", "r²SCAN+rVV10": 1.684, "r²SCAN": 1.449, "PBEsol": 1.383, "LDA": 1.636, "one-shot HSE06": 1.341, "HSE06": 1.34}, {"member": "at its crystal's own lattice", "r²SCAN+rVV10": 1.654, "r²SCAN": 1.465, "PBEsol": 1.342, "LDA": 1.517, "one-shot HSE06": 1.367, "HSE06": 1.367}, {"member": "at +1.5% biaxial strain", "r²SCAN+rVV10": 1.572, "r²SCAN": 1.386, "PBEsol": 1.262, "LDA": 1.424, "one-shot HSE06": 1.286, "HSE06": 1.286}, {"member": "at +3% biaxial strain", "r²SCAN+rVV10": 1.481, "r²SCAN": 1.301, "PBEsol": 1.178, "LDA": 1.324, "one-shot HSE06": 1.2, "HSE06": 1.2}, {"member": "with its lattice free", "r²SCAN+rVV10": 1.61, "r²SCAN": 1.417, "PBEsol": 1.299, "LDA": 1.49, "one-shot HSE06": 1.327, "HSE06": 1.326}], "agreement": {"margin": 0.02, "all methods": {"on_each_member's_sign": {"agree": 6, "disagree": 0}, "on_each_pair's_order": {"agree": 10, "disagree": 3, "too_close_to_tell": 2}}, "r²SCAN against r²SCAN+rVV10": {"on_each_member's_sign": {"agree": 6, "disagree": 0}, "on_each_pair's_order": {"agree": 12, "disagree": 0, "too_close_to_tell": 3}, "mean_difference": -0.202, "mean_absolute_difference_as_percent_of_the_mean_size": 12.6, "mean_absolute_difference_in_changes_between_members_as_percent_of_their_mean_size": 32.1}, "PBEsol against r²SCAN+rVV10": {"on_each_member's_sign": {"agree": 6, "disagree": 0}, "on_each_pair's_order": {"agree": 13, "disagree": 0, "too_close_to_tell": 2}, "mean_difference": -0.306, "mean_absolute_difference_as_percent_of_the_mean_size": 19.1, "mean_absolute_difference_in_changes_between_members_as_percent_of_their_mean_size": 8.0}, "LDA against r²SCAN+rVV10": {"on_each_member's_sign": {"agree": 6, "disagree": 0}, "on_each_pair's_order": {"agree": 13, "disagree": 1, "too_close_to_tell": 1}, "mean_difference": -0.11, "mean_absolute_difference_as_percent_of_the_mean_size": 6.9, "mean_absolute_difference_in_changes_between_members_as_percent_of_their_mean_size": 66.8}, "one-shot HSE06 against r²SCAN+rVV10": {"on_each_member's_sign": {"agree": 6, "disagree": 0}, "on_each_pair's_order": {"agree": 11, "disagree": 1, "too_close_to_tell": 3}, "mean_difference": -0.303, "mean_absolute_difference_as_percent_of_the_mean_size": 18.9, "mean_absolute_difference_in_changes_between_members_as_percent_of_their_mean_size": 37.2}, "HSE06 against r²SCAN+rVV10": {"on_each_member's_sign": {"agree": 6, "disagree": 0}, "on_each_pair's_order": {"agree": 11, "disagree": 1, "too_close_to_tell": 3}, "mean_difference": -0.303, "mean_absolute_difference_as_percent_of_the_mean_size": 18.9, "mean_absolute_difference_in_changes_between_members_as_percent_of_their_mean_size": 37.5}}}, {"quantity": "the film's energy over the compound's usual crystal, in meV per cation", "methods_and_checks": ["Single points, in VASP unless another code is named, on r²SCAN+rVV10 structures that the learned potential PET-MAD searched, at 0 K with static nuclei. One-shot HSE06 is HSE06's energy and levels on r²SCAN+rVV10's orbitals, without self-consistency. r²SCAN+rVV10's bare surface energies, as means over Wulff shapes, against 17 measured on oxides, nearly all by calorimetry on powders: 28% off on average (our mark is 25%), and 7 are too large in size; the changes between them are 79% off (mark 50%), and 37 of 49 go the right way. This missed our marks. The measurements disagree too: monoclinic ZrO2 has 3.45 J/m² by its heat of solution (Radha et al., 2009), and 1.93 by that of adsorbing water (Drazin and Castro, 2015). r²SCAN+rVV10's shifts of the outer atoms, against 18 from diffraction on TiO2, Al2O3, MgO and ZnO: 64% off on average (our mark is 40%), and 12 are too large in size; 16 of 18 have the right sign. This missed our marks. A search with twice the effort, from another seed, found a lower form, by over 0.02 J/m², in 0 of 40 bare films that keep their phase. The largest gain was 0.00 J/m², or 0% of their mean surface energy. The records give the forms so found, but a film with no such start may have missed as much."], "members": [{"member": "at -3% biaxial strain", "r²SCAN+rVV10": 486.9, "r²SCAN": 430.6, "PBEsol": 390.2, "LDA": 431.0, "one-shot HSE06": 386.1, "HSE06": 385.4}, {"member": "at -1.5% biaxial strain", "r²SCAN+rVV10": 467.8, "r²SCAN": 406.2, "PBEsol": 376.8, "LDA": 431.2, "one-shot HSE06": 367.2, "HSE06": 366.5}, {"member": "at its crystal's own lattice", "r²SCAN+rVV10": 456.6, "r²SCAN": 404.5, "PBEsol": 370.3, "LDA": 418.7, "one-shot HSE06": 377.4, "HSE06": 377.2}, {"member": "at +1.5% biaxial strain", "r²SCAN+rVV10": 464.3, "r²SCAN": 409.1, "PBEsol": 384.5, "LDA": 446.3, "one-shot HSE06": 391.6, "HSE06": 391.5}, {"member": "at +3% biaxial strain", "r²SCAN+rVV10": 503.1, "r²SCAN": 444.7, "PBEsol": 428.7, "LDA": 504.6, "one-shot HSE06": 437.4, "HSE06": 437.1}, {"member": "with its lattice free", "r²SCAN+rVV10": 444.5, "r²SCAN": 391.1, "PBEsol": 358.6, "LDA": 411.2, "one-shot HSE06": 366.3, "HSE06": 366.1}], "agreement": {"margin": 3.0, "all methods": {"on_each_member's_sign": {"agree": 6, "disagree": 0}, "on_each_pair's_order": {"agree": 10, "disagree": 3, "too_close_to_tell": 2}}, "r²SCAN against r²SCAN+rVV10": {"on_each_member's_sign": {"agree": 6, "disagree": 0}, "on_each_pair's_order": {"agree": 13, "disagree": 0, "too_close_to_tell": 2}, "mean_difference": -56.2, "mean_absolute_difference_as_percent_of_the_mean_size": 11.9, "mean_absolute_difference_in_changes_between_members_as_percent_of_their_mean_size": 16.4}, "PBEsol against r²SCAN+rVV10": {"on_each_member's_sign": {"agree": 6, "disagree": 0}, "on_each_pair's_order": {"agree": 14, "disagree": 1}, "mean_difference": -85.7, "mean_absolute_difference_as_percent_of_the_mean_size": 18.2, "mean_absolute_difference_in_changes_between_members_as_percent_of_their_mean_size": 37.6}, "LDA against r²SCAN+rVV10": {"on_each_member's_sign": {"agree": 6, "disagree": 0}, "on_each_pair's_order": {"agree": 12, "disagree": 2, "too_close_to_tell": 1}, "mean_difference": -30.0, "mean_absolute_difference_as_percent_of_the_mean_size": 6.5, "mean_absolute_difference_in_changes_between_members_as_percent_of_their_mean_size": 90.3}, "one-shot HSE06 against r²SCAN+rVV10": {"on_each_member's_sign": {"agree": 6, "disagree": 0}, "on_each_pair's_order": {"agree": 11, "disagree": 3, "too_close_to_tell": 1}, "mean_difference": -82.9, "mean_absolute_difference_as_percent_of_the_mean_size": 17.6, "mean_absolute_difference_in_changes_between_members_as_percent_of_their_mean_size": 67.2}, "HSE06 against r²SCAN+rVV10": {"on_each_member's_sign": {"agree": 6, "disagree": 0}, "on_each_pair's_order": {"agree": 11, "disagree": 3, "too_close_to_tell": 1}, "mean_difference": -83.2, "mean_absolute_difference_as_percent_of_the_mean_size": 17.7, "mean_absolute_difference_in_changes_between_members_as_percent_of_their_mean_size": 68.1}}}, {"quantity": "the film's gap, in eV", "methods_and_checks": ["Single points, in VASP unless another code is named, on r²SCAN+rVV10 structures that the learned potential PET-MAD searched, at 0 K with static nuclei. One-shot HSE06 is HSE06's energy and levels on r²SCAN+rVV10's orbitals, without self-consistency. The crystals' ionisation energies in HSE06, one-shot or self-consistent, against 9 from photoemission on oxides and GaN: 7% off on average (our mark is 10%), and 3 are too large in size; the changes between them are 71% off (mark 50%), and 24 of 27 go the right way. This missed our marks. A search with twice the effort, from another seed, found a lower form, by over 0.02 J/m², in 0 of 40 bare films that keep their phase. The largest gain was 0.00 J/m², or 0% of their mean surface energy. The records give the forms so found, but a film with no such start may have missed as much. One-shot gaps are wider than self-consistent ones by 10% in TiO2, 32% in CeO2, and within 5% of them in our other compounds that had both."], "members": [{"member": "at -3% biaxial strain", "r²SCAN+rVV10": 4.09, "one-shot HSE06": 5.31, "HSE06": 5.22}, {"member": "at -1.5% biaxial strain", "r²SCAN+rVV10": 4.04, "one-shot HSE06": 5.24, "HSE06": 5.15}, {"member": "at its crystal's own lattice", "r²SCAN+rVV10": 4.35, "one-shot HSE06": 5.55, "HSE06": 5.44}, {"member": "at +1.5% biaxial strain", "r²SCAN+rVV10": 4.38, "one-shot HSE06": 5.59, "HSE06": 5.48}, {"member": "at +3% biaxial strain", "r²SCAN+rVV10": 4.41, "one-shot HSE06": 5.61, "HSE06": 5.49}, {"member": "with its lattice free", "r²SCAN+rVV10": 4.4, "one-shot HSE06": 5.6, "HSE06": 5.5}], "agreement": {"margin": 0.05, "all methods": {"on_each_member's_sign": {"agree": 6, "disagree": 0}, "on_each_pair's_order": {"agree": 8, "disagree": 0, "too_close_to_tell": 7}}, "one-shot HSE06 against r²SCAN+rVV10": {"on_each_member's_sign": {"agree": 6, "disagree": 0}, "on_each_pair's_order": {"agree": 9, "disagree": 0, "too_close_to_tell": 6}, "mean_difference": 1.2, "mean_absolute_difference_as_percent_of_the_mean_size": 28.2, "mean_absolute_difference_in_changes_between_members_as_percent_of_their_mean_size": 4.6}, "HSE06 against r²SCAN+rVV10": {"on_each_member's_sign": {"agree": 6, "disagree": 0}, "on_each_pair's_order": {"agree": 8, "disagree": 0, "too_close_to_tell": 7}, "mean_difference": 1.1, "mean_absolute_difference_as_percent_of_the_mean_size": 25.7, "mean_absolute_difference_in_changes_between_members_as_percent_of_their_mean_size": 11.0}}}, {"quantity": "the crystal's ionisation energy through the film's faces, as their mean, in eV", "methods_and_checks": ["Single points, in VASP unless another code is named, on r²SCAN+rVV10 structures that the learned potential PET-MAD searched, at 0 K with static nuclei. One-shot HSE06 is HSE06's energy and levels on r²SCAN+rVV10's orbitals, without self-consistency. The crystals' ionisation energies in HSE06, one-shot or self-consistent, against 9 from photoemission on oxides and GaN: 7% off on average (our mark is 10%), and 3 are too large in size; the changes between them are 71% off (mark 50%), and 24 of 27 go the right way. This missed our marks. A search with twice the effort, from another seed, found a lower form, by over 0.02 J/m², in 0 of 40 bare films that keep their phase. The largest gain was 0.00 J/m², or 0% of their mean surface energy. The records give the forms so found, but a film with no such start may have missed as much. One-shot gaps are wider than self-consistent ones by 10% in TiO2, 32% in CeO2, and within 5% of them in our other compounds that had both."], "members": [{"member": "at -3% biaxial strain", "r²SCAN+rVV10": 6.82, "one-shot HSE06": 7.55, "HSE06": 7.51}, {"member": "at -1.5% biaxial strain", "r²SCAN+rVV10": 6.79, "one-shot HSE06": 7.52, "HSE06": 7.47}, {"member": "at its crystal's own lattice", "r²SCAN+rVV10": 6.67, "one-shot HSE06": 7.41, "HSE06": 7.34}, {"member": "at +1.5% biaxial strain", "r²SCAN+rVV10": 6.61, "one-shot HSE06": 7.34, "HSE06": 7.26}, {"member": "at +3% biaxial strain", "r²SCAN+rVV10": 6.54, "one-shot HSE06": 7.27, "HSE06": 7.17}, {"member": "with its lattice free", "r²SCAN+rVV10": 6.82, "one-shot HSE06": 7.56, "HSE06": 7.49}], "agreement": {"margin": 0.05, "all methods": {"on_each_member's_sign": {"agree": 6, "disagree": 0}, "on_each_pair's_order": {"agree": 12, "disagree": 0, "too_close_to_tell": 3}}, "one-shot HSE06 against r²SCAN+rVV10": {"on_each_member's_sign": {"agree": 6, "disagree": 0}, "on_each_pair's_order": {"agree": 12, "disagree": 0, "too_close_to_tell": 3}, "mean_difference": 0.733, "mean_absolute_difference_as_percent_of_the_mean_size": 10.9, "mean_absolute_difference_in_changes_between_members_as_percent_of_their_mean_size": 3.7}, "HSE06 against r²SCAN+rVV10": {"on_each_member's_sign": {"agree": 6, "disagree": 0}, "on_each_pair's_order": {"agree": 12, "disagree": 0, "too_close_to_tell": 3}, "mean_difference": 0.665, "mean_absolute_difference_as_percent_of_the_mean_size": 9.9, "mean_absolute_difference_in_changes_between_members_as_percent_of_their_mean_size": 18.1}}}, {"quantity": "the mean surface stress, in N/m", "methods_and_checks": ["Single points, in VASP unless another code is named, on r²SCAN+rVV10 structures that the learned potential PET-MAD searched, at 0 K with static nuclei. One-shot HSE06 is HSE06's energy and levels on r²SCAN+rVV10's orbitals, without self-consistency. It hasn't been checked against measurements. A search with twice the effort, from another seed, found a lower form, by over 0.02 J/m², in 0 of 40 bare films that keep their phase. The largest gain was 0.00 J/m², or 0% of their mean surface energy. The records give the forms so found, but a film with no such start may have missed as much."], "members": [{"member": "at -3% biaxial strain", "r²SCAN+rVV10": 3.29}, {"member": "at -1.5% biaxial strain", "r²SCAN+rVV10": 3.56}, {"member": "at its crystal's own lattice", "r²SCAN+rVV10": -0.98}, {"member": "at +1.5% biaxial strain", "r²SCAN+rVV10": -1.39}, {"member": "at +3% biaxial strain", "r²SCAN+rVV10": -1.86}]}]}